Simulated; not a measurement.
{"formula": "CrMn2Fe", "space_group": "Fm-3m", "property": "relaxed structure and formation energy", "method": {"name": "r²SCAN", "program": "dft", "known_error": "On magnetic metals in our tests, it missed measured formation enthalpies by 0.08 eV per atom and volumes by 2% on average. Its competing phases and elements may have used any of our builds. Put on one zero, their energies agreed within 0.13 meV per atom in nine of ten, but about one magnetic run in fifty ended in another state."}, "notes": ["A learned potential took the relaxation's first steps, and DFT finished it. No distortion of lower symmetry was looked for, except any that an order of spins or orbitals brings, so the crystal may be unstable against one.", "The hull is built from a list of measured and predicted phases of these elements, in the same method. Most of those were relaxed by a learned potential and then loosely by DFT, which in a few left the potential's cell as it was.", "In our tests the cohesive energies of 22 transition metals missed by 0.4 eV per atom on average, and a compound carries its elements' errors in proportion.", "The states at the Fermi level are averaged over about 0.1 eV.", "Our list of phases has no other structure of this formula, so none was compared.", "r²SCAN puts the magnetic metals Cr, Fe and Co too low in energy beside many of their compounds, so one that has been made can seem unstable, most of all where that element is among its competing phases. In our tests, the formation energies of CoSb, Co₂P, Zr₂Co, HfCo₂, FeGe, FeSi and Cr₃Si lay about 0.1 to 0.2 eV per atom above measured ones, but those of Pt's alloys with Cr or Fe (CrPt₃, FePt, FePt₃ and Fe₃Pt) lay about as far below.", "r²SCAN can give a metal moments that are too large, or that the real one lacks, and can choose the wrong order.", "r²SCAN's large moments on Mn made several metals' volumes over 5% too large in our tests."], "values": {"formation_energy_eV_per_atom": 0.048, "energy_above_hull_meV_per_atom": 48, "cohesive_energy_eV_per_atom": 3.6, "band_gap_eV": 0.0, "states_at_fermi_level_per_eV_per_atom": 0.53, "unenhanced_sommerfeld_coefficient_mJ_per_K2_per_mol_of_atoms": 1.26, "density_g_per_cm3": 7.2, "volume_Å3_per_atom": 12.55, "magnetic_order": "ferrimagnetic", "kind_of_order_is_decided_in_this_method": true, "net_moment_μB_per_formula_unit": 4.02, "dimensions_of_bonding": 3, "is_polar": false, "nearest_neighbours_Å": {"Cr–Mn": 2.54, "Mn–Fe": 2.54}, "neighbours": {"Cr": "8 Mn at 2.54 Å and 6 Fe at 2.93 Å", "Mn": "4 Fe at 2.54 Å, 4 Cr at 2.54 Å and 6 Mn at 2.93 Å", "Fe": "8 Mn at 2.54 Å and 6 Cr at 2.93 Å"}, "lowest_mixture_of_other_formulas": [{"formula": "Mn", "share_of_atoms": 0.5}, {"formula": "Cr", "share_of_atoms": 0.25}, {"formula": "Fe", "share_of_atoms": 0.25}], "energy_above_that_mixture_meV_per_atom": 48}, "structure": {"cell": {"a": 5.856}, "sites": [["Cr", "4a", 0, 0, 0], ["Mn", "8c", 0.25, 0.25, 0.25], ["Fe", "4b", 0.5, 0.5, 0.5]], "relaxed_in": "r²SCAN", "before_relaxation": {"source": "a calculated one from the Alexandria database", "space_group": "Fm-3m", "cell": {"a": 5.685}, "sites": [["Cr", "4a", 0, 0, 0], ["Mn", "8c", 0.25, 0.25, 0.25], ["Fe", "4b", 0.5, 0.5, 0.5]]}}, "notes_on_the_results": {"notes": ["The formation energy is relative to antiferromagnetic bcc Cr, antiferromagnetic δ-Mn (lower in r²SCAN than its usual form) and ferromagnetic bcc Fe.", "The relaxed crystal is itself among the listed phases, one built by analogy with a form of CrMn₂Co."]}, "run_times": {"relaxation_and_ground_state": ["The learned potential PET-OMat, first guess at the structure, which DFT may not use (4 atoms): 9 s on 4 vCPUs (Intel Xeon).", "r²SCAN single point, 3 runs (4 atoms, spin-polarised): from 8 s (9×9×9 k-mesh, light settings) to 33 s (6×6×6 k-mesh) on 4 vCPUs (Intel Xeon), summing to 54 s.", "r²SCAN relaxation (4 atoms, 9×9×9 k-mesh, spin-polarised, 6 steps): 22 s on 4 vCPUs (Intel Xeon).", "r²SCAN relaxation, 3 runs (spin-polarised): from 17 s (4 atoms, 16×16×16 k-mesh, 5 steps) to 41 s (8 atoms, 392 k-points, 12 steps) on 16 vCPUs (Intel Xeon), summing to 77 s.", "r²SCAN single point, 14 runs (spin-polarised, light settings): from 6 s (4 atoms, 1,024 k-points) to 37 s (8 atoms, 512 k-points) on 4 vCPUs (Intel Xeon), summing to 3.4 min.", "r²SCAN single point (8 atoms, 880 k-points, spin-polarised): 21 s on 16 vCPUs (Intel Xeon).", "r²SCAN single point with band energies, 2 runs (4 atoms, 16×16×16 k-mesh, spin-polarised): 20 s (bands at 3 k-points) and 25 s (bands at 145 k-points) on 4 vCPUs (Intel Xeon).", "Together these used 48 vCPU-minutes."]}}